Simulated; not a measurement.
{"formula": "Ca4Ir", "space_group": "I4_1/amd", "property": "Bader charges", "method": {"name": "r²SCAN, with Bader's analysis of the density", "program": "our DFT code", "known_error": "In our tests on over 100 crystals, our DFT code's and VASP's mean charges of an element differed by 0.01 e in the median, and by about 0.3 e at most, in perchlorates, where our DFT code's match a calculation with all the electrons."}, "notes": ["A Bader charge is not an oxidation state: in a salt it's usually smaller, and in an alloy it also counts how the atoms share the space.", "Our own script averages the atoms' charges, and gives any maximum of the density on a bond between two like atoms of a non-metal or metalloid to those atoms.", "Electrons between the atoms, as in an electride, count as an atom's unless the density has a maximum there.", "The values leave out spin–orbit coupling."], "caution": "Some of these results are doubtful; see the notes after them.", "values": {"mean_charges_e": {"Ca": null, "Ir": -3.51}, "mean_basin_volumes_Å3": {"Ca": 24.0, "Ir": 63.3}, "electrons_outside_the_atoms_per_formula_unit": null}, "structure": {"origin_choice": 2, "cell": {"a": 9.048, "c": 8.205}, "sites": [["Ca", "16h", 0, 0.0531, 0.1914], ["Ir", "4a", 0, 0.75, 0.125]], "relaxed_in": "r²SCAN", "starting_structure": "a calculated one, made by putting other elements into a structure from the Materials Project or the Crystallography Open Database and relaxing it with the learned potential PET-OMat"}, "ground_state": {"method": "r²SCAN", "program": "our DFT code", "energy_above_hull_meV_per_atom": 0, "magnetic_order": "none"}, "notes_on_the_results": {"notes": ["The density has maxima away from the nuclei, whose 0.40 electrons per formula unit belong to no atom.", "Some are so faint that a small change of the density could remove them. Ca has +0.98 e with them and about +0.88 without, so its charge is not settled.", "The basins leave out 5% of the cell, where the density is under 0.001 electrons per bohr³ or belongs to no atom."]}, "run_times": {"this_property": ["Our DFT code, r²SCAN single point with Bader charges (10 atoms, 256 k-points): 26 s on 4 vCPUs (AMD EPYC)."]}}